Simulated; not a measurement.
{"series": "recombinative desorption, as the site's atoms change (reaction: Cl* + H* → HCl(g); crystal: Si₀.₅Ge₀.₅; face: (001)-2×1; cover of the other sites: H; site: the two atoms of one dimer; strain: that of growth on Si)", "what_changes": "the site's atoms", "about": "These values are gathered from the members' own records, and the series may have further members that aren't given here. A pair of members is compared in the methods that have both. The methods disagree on it if two put it in opposite orders, each by more than any stated margin, and it's otherwise too close to tell if one is within that margin. Signs are counted likewise. A percentage is null where the mean size is within the margin. Agreement between methods doesn't show that they're right.", "quantities": [{"quantity": "the largest rise on the whole way from the reactants to the products, any desorption included, in eV", "methods_and_checks": ["Plane-wave PAW DFT on slabs in the DFT code, with no zero-point terms. A learned potential proposed the structures, r²SCAN+rVV10 converged them, and any other method is a single point on those. This sort of step missed our check against measurements. Against 6 measured barriers to the desorption of H₂ from Si, Ge and diamond, and of HCl and HBr from Ge, with zero-point terms added and the lowest of our mechanisms for each, r²SCAN+rVV10 was off by 0.33 eV on average (15% of their mean size), and too high in 4. On the same structures the error was 0.34 eV (15%) in HSE06-D3(BJ), 0.43 eV (19%) in rev-vdW-DF2, 0.49 eV (21%) in RPBE. Of 8 differences over 0.3 eV between those cases, r²SCAN+rVV10 had the right sign in 8, and was off by 0.63 eV (39%) on average. Most of the references rest on desorption peaks with an assumed prefactor, and are uncertain by about 15%. The largest misses, on diamond, are each for one mechanism. RPBE has no dispersion term, so can put a state that dispersion binds, as it does a large adsorbed molecule, far too high. The methods' agreement is therefore also counted without it. A value “on a cluster” is a hybrid's on the slab, corrected to the named method on a cluster that is cut from it, and so isn't independent of that hybrid's."], "members": [{"member": "at the two atoms of one dimer (Ge–Cl and Ge–H)", "r²SCAN+rVV10": 2.11, "HSE06-D3(BJ)": 2.08, "rev-vdW-DF2": 1.72, "RPBE": 1.55, "ωB97M-V on a cluster": 2.15}, {"member": "at the two atoms of one dimer (Si–Cl and Ge–H)", "note": "No saddle was found.", "r²SCAN+rVV10": 2.63, "HSE06-D3(BJ)": 2.59, "rev-vdW-DF2": 2.24, "RPBE": 1.92, "ωB97M-V on a cluster": 2.68}, {"member": "at the two atoms of one dimer (Si–Cl and Si–H)", "note": "No saddle was found.", "r²SCAN+rVV10": 3.02, "HSE06-D3(BJ)": 2.97, "rev-vdW-DF2": 2.71, "RPBE": 2.39, "ωB97M-V on a cluster": 3.08}], "agreement": {"margin": 0.03, "all methods but RPBE and ωB97M-V on a cluster": {"on_each_member's_sign": {"agree": 3, "disagree": 0}, "on_each_pair's_order": {"agree": 3, "disagree": 0}}, "all methods": {"on_each_member's_sign": {"agree": 3, "disagree": 0}, "on_each_pair's_order": {"agree": 3, "disagree": 0}}, "HSE06-D3(BJ) against r²SCAN+rVV10": {"on_each_member's_sign": {"agree": 3, "disagree": 0}, "on_each_pair's_order": {"agree": 3, "disagree": 0}, "mean_difference": -0.04, "mean_absolute_difference_as_percent_of_the_mean_size": 1.5, "mean_absolute_difference_in_changes_between_members_as_percent_of_their_mean_size": 2.2}, "rev-vdW-DF2 against r²SCAN+rVV10": {"on_each_member's_sign": {"agree": 3, "disagree": 0}, "on_each_pair's_order": {"agree": 3, "disagree": 0}, "mean_difference": -0.363, "mean_absolute_difference_as_percent_of_the_mean_size": 14.0, "mean_absolute_difference_in_changes_between_members_as_percent_of_their_mean_size": 8.8}, "RPBE against r²SCAN+rVV10": {"on_each_member's_sign": {"agree": 3, "disagree": 0}, "on_each_pair's_order": {"agree": 3, "disagree": 0}, "mean_difference": -0.633, "mean_absolute_difference_as_percent_of_the_mean_size": 24.5, "mean_absolute_difference_in_changes_between_members_as_percent_of_their_mean_size": 16.5}, "ωB97M-V on a cluster against r²SCAN+rVV10": {"on_each_member's_sign": {"agree": 3, "disagree": 0}, "on_each_pair's_order": {"agree": 3, "disagree": 0}, "mean_difference": 0.05, "mean_absolute_difference_as_percent_of_the_mean_size": 1.9, "mean_absolute_difference_in_changes_between_members_as_percent_of_their_mean_size": 2.2}}}, {"quantity": "the reaction energy, in eV", "methods_and_checks": ["Plane-wave PAW DFT on slabs in the DFT code, with no zero-point terms. A learned potential proposed the structures, r²SCAN+rVV10 converged them, and any other method is a single point on those. This sort of step missed our check against measurements. Against 6 measured barriers to the desorption of H₂ from Si, Ge and diamond, and of HCl and HBr from Ge, with zero-point terms added and the lowest of our mechanisms for each, r²SCAN+rVV10 was off by 0.33 eV on average (15% of their mean size), and too high in 4. On the same structures the error was 0.34 eV (15%) in HSE06-D3(BJ), 0.43 eV (19%) in rev-vdW-DF2, 0.49 eV (21%) in RPBE. Of 8 differences over 0.3 eV between those cases, r²SCAN+rVV10 had the right sign in 8, and was off by 0.63 eV (39%) on average. Most of the references rest on desorption peaks with an assumed prefactor, and are uncertain by about 15%. The largest misses, on diamond, are each for one mechanism. RPBE has no dispersion term, so can put a state that dispersion binds, as it does a large adsorbed molecule, far too high. The methods' agreement is therefore also counted without it. A value “on a cluster” is a hybrid's on the slab, corrected to the named method on a cluster that is cut from it, and so isn't independent of that hybrid's."], "members": [{"member": "at the two atoms of one dimer (Ge–Cl and Ge–H)", "r²SCAN+rVV10": 2.11, "HSE06-D3(BJ)": 2.08, "rev-vdW-DF2": 1.72, "RPBE": 1.41, "ωB97M-V on a cluster": 2.15}, {"member": "at the two atoms of one dimer (Si–Cl and Ge–H)", "r²SCAN+rVV10": 2.63, "HSE06-D3(BJ)": 2.59, "rev-vdW-DF2": 2.24, "RPBE": 1.92, "ωB97M-V on a cluster": 2.68}, {"member": "at the two atoms of one dimer (Si–Cl and Si–H)", "r²SCAN+rVV10": 3.02, "HSE06-D3(BJ)": 2.97, "rev-vdW-DF2": 2.71, "RPBE": 2.39, "ωB97M-V on a cluster": 3.08}], "agreement": {"margin": 0.03, "all methods but RPBE and ωB97M-V on a cluster": {"on_each_member's_sign": {"agree": 3, "disagree": 0}, "on_each_pair's_order": {"agree": 3, "disagree": 0}}, "all methods": {"on_each_member's_sign": {"agree": 3, "disagree": 0}, "on_each_pair's_order": {"agree": 3, "disagree": 0}}, "HSE06-D3(BJ) against r²SCAN+rVV10": {"on_each_member's_sign": {"agree": 3, "disagree": 0}, "on_each_pair's_order": {"agree": 3, "disagree": 0}, "mean_difference": -0.04, "mean_absolute_difference_as_percent_of_the_mean_size": 1.5, "mean_absolute_difference_in_changes_between_members_as_percent_of_their_mean_size": 2.2}, "rev-vdW-DF2 against r²SCAN+rVV10": {"on_each_member's_sign": {"agree": 3, "disagree": 0}, "on_each_pair's_order": {"agree": 3, "disagree": 0}, "mean_difference": -0.363, "mean_absolute_difference_as_percent_of_the_mean_size": 14.0, "mean_absolute_difference_in_changes_between_members_as_percent_of_their_mean_size": 8.8}, "RPBE against r²SCAN+rVV10": {"on_each_member's_sign": {"agree": 3, "disagree": 0}, "on_each_pair's_order": {"agree": 3, "disagree": 0}, "mean_difference": -0.68, "mean_absolute_difference_as_percent_of_the_mean_size": 26.3, "mean_absolute_difference_in_changes_between_members_as_percent_of_their_mean_size": 8.8}, "ωB97M-V on a cluster against r²SCAN+rVV10": {"on_each_member's_sign": {"agree": 3, "disagree": 0}, "on_each_pair's_order": {"agree": 3, "disagree": 0}, "mean_difference": 0.05, "mean_absolute_difference_as_percent_of_the_mean_size": 1.9, "mean_absolute_difference_in_changes_between_members_as_percent_of_their_mean_size": 2.2}}}]}